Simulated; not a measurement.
{"formula": "Ti5S8", "space_group": "Pm", "property": "magnetic moments under pressure", "method": {"name": "r²SCAN+rVV10, from cells of slightly less and more volume with the shape and atoms relaxed, at 0 K", "program": "dft", "known_error": "In our tests of r²SCAN on three strongly magnetic metals, the net moment's fall with pressure was within 12% of the measured one in two of them, but three times too small in YFe₂, and in 29 crystals whose d ln m/d ln V was 1 or more, another meta-GGA found no magnetic order in half, and typically differed by a factor of two in the rest."}, "notes": ["Its molecules, chains or layers are only weakly bound to one another, so the modulus, and any slope per GPa, is rough.", "The remaining notes are on the crystal's structure and ground state.", "Without a U, r²SCAN+rVV10 can turn an insulating sulfide or selenide with moments into a metal, as r²SCAN did GaV₄S₈ in our tests, though most such metals had no gap in HSE06 either.", "r²SCAN+rVV10 can give a metal moments that are too large, or that the real one lacks, and can choose the wrong order."], "caution": "The crystal's structure or ground state is in some doubt; see the notes after the results.", "values": {"log_moment_slope_with_log_volume": 3.57, "hydrostatic_bulk_modulus_GPa": 49.3}, "structure": {"cell": {"a": 5.927, "b": 3.416, "c": 11.743, "beta": 99.18}, "sites": [["Ti", "1a", 0, 0, 0], ["Ti", "1a", 0.0859, 0, 0.2673], ["Ti", "1a", 0.5053, 0, 0.5077], ["Ti", "1b", 0.4862, 0.5, 0.0019], ["Ti", "1b", 1.0026, 0.5, 0.4997], ["S", "1a", 0.2038, 0, 0.6216], ["S", "1a", 0.3668, 0, 0.1296], ["S", "1a", 0.6228, 0, 0.8857], ["S", "1a", 0.7835, 0, 0.3767], ["S", "1b", 0.122, 0.5, 0.8796], ["S", "1b", 0.3051, 0.5, 0.377], ["S", "1b", 0.7089, 0.5, 0.6257], ["S", "1b", 0.8693, 0.5, 0.1319]], "relaxed_in": "r²SCAN+rVV10", "starting_structure": "a calculated one from the Alexandria database"}, "ground_state": {"method": "r²SCAN+rVV10", "program": "dft", "energy_above_hull_meV_per_atom": 41, "magnetic_order": "antiferromagnetic"}, "notes_on_the_results": {"notes": ["With 2% less and more volume (steps of 0.02 in ln V), and the shape and atoms relaxed, in the same magnetic order, the pressure changes by +1.11 and −0.86 GPa, which is a bulk modulus of 49.3 GPa. Each 1% of volume changes a by 0.20%, b by 0.20% and c by 0.59%, and the angles too.", "The integral of the spin density's size, which is 0.10 μB per atom, changes by −7.96% when squeezed and by +6.32% when stretched, so d ln m/d ln V is 3.57.", "The remaining notes are on the crystal's structure and ground state.", "Another structure of this formula, one from the Materials Project in space group C2/m, lies 37 meV per atom below the crystal."]}, "run_times": {"this_property": ["r²SCAN+rVV10 relaxation in a fixed cell, 9 runs (26 atoms, 210 k-points, spin-polarised): from 3.8 min (3 steps) to 12 min (5 steps) on 16 vCPUs (AMD EPYC), summing to 57 min."]}}